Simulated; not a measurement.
{"formula": "Li2Nd2Si3", "space_group": "Cmcm", "property": "electron–phonon coupling and superconductivity", "method": {"name": "Harmonic phonons and their coupling to the electrons by linear response in r²SCAN, without spin–orbit coupling, and then the isotropic Eliashberg equations, with an assumed μ* of 0.13, the conventional value (arXiv:cond-mat/9604124), which we take at the phonons' root mean square energy", "program": "our DFT code", "known_error": "In our tests on 39 superconductors it gave 0.3 to 5.5 times the measured transition temperature, and typically 1.3 times, on 20 its λ was typically 1.5 times the value inferred from experiment, and a few metals that hardly superconduct, or don't, got transitions of up to 12 K, but no crystal in those tests has 4f moments."}, "notes": ["The mesh of phonons stands for a supercell 11 Å wide. The electrons' smearing of 0.4 eV, with which the phonons were calculated, can hide a weak charge-density wave. For the sums over the Fermi surface, the phonons and their coupling were interpolated onto a much denser mesh.", "The 4f moments of Nd, which would break the pairs and could remove any transition, are left out.", "A transition temperature of zero means that none was found down to 0.1 K.", "The remaining notes are on the crystal's structure and ground state.", "Nd is calculated as trivalent, with its 4f electrons held in the core, so their moment and levels are left out. Its PAW file is pslibrary's, regenerated with an added f projector that was set by agreement with VASP."], "caution": "Some of these results are doubtful; see the notes after them.", "values": {"electron_phonon_coupling_lambda": 0.17, "lambda_by_the_element_that_moves": {"Li": 0.02, "Nd": 0.07, "Si": 0.09}, "three_lowest_branches_share_of_lambda_percent": 11, "most_strongly_coupled_share_of_the_zone_that_gives_half_of_lambda_percent": 19, "superconducting_temperature_without_4f_moments_K": 0.0, "superconducting_temperature_at_other_mu_star_without_4f_moments_K": {"0.10": 0, "0.16": 0}, "superconducting_temperature_anisotropic_without_4f_moments_K": 0.0, "sommerfeld_coefficient_with_phonon_enhancement_mJ_per_K2_per_mol_of_formula_units": 2.5, "states_of_both_spins_at_fermi_level_per_eV_per_atom": 0.13, "plasma_energy_eV": 1.8, "root_mean_square_fermi_speed_1e6_m_per_s": 0.44, "coupling_weighted_logarithmic_mean_phonon_energy_meV": 19, "coupling_weighted_root_mean_square_phonon_energy_meV": 26, "lambda_times_mean_square_phonon_energy_meV2": 110, "phonon_energy_below_which_half_of_lambda_lies_meV": 23, "highest_phonon_energy_meV": 59}, "structure": {"cell": {"a": 4.412, "b": 18.525, "c": 6.825}, "sites": [["Li", "8f", 0, 0.1887, 0.0605], ["Nd", "4c", 0, 0.3416, 0.25], ["Nd", "4c", 0, 0.5525, 0.25], ["Si", "4c", 0, 0.7197, 0.25], ["Si", "8f", 0, 0.0574, 0.5759]], "relaxed_in": "r²SCAN", "starting_structure": "a calculated one from the Materials Project"}, "ground_state": {"method": "r²SCAN", "program": "our DFT code", "energy_above_hull_meV_per_atom": 0, "magnetic_order_without_4f_moments": "none"}, "notes_on_the_results": {"notes": ["The density of states is averaged over much less than 0.1 eV, and a mean over that range differs from it.", "With an eighth of the points on the mesh for the Fermi surface, λ comes out 4% lower. The full mesh's density of states is within 3% of the converged one. The phonons' own mesh wasn't refined. At q = (0, 1, 0), q = (0, 1, 0.5), q = (0.5, 0.5, 0) and q = (0.5, 0.5, 0.5) in the reciprocal axes of the cell that is given, where a distortion would double the primitive cell, the phonons are merely interpolated, so an instability there could be missed."]}, "run_times": {"this_property": ["Our DFT code, r²SCAN single point (14 atoms, 36 k-points): 8 s on 4 vCPUs (Intel Xeon).", "Our DFT code, r²SCAN single point (14 atoms, 360 k-points): 16 s on 16 vCPUs (Intel Xeon).", "Our DFT code, r²SCAN relaxation, 2 runs (14 atoms, 4 steps): 12 s (80 k-points) and 20 s (162 k-points) on 16 vCPUs (Intel Xeon).", "Our DFT code, r²SCAN DFPT electron–phonon coupling with its ground state, Boltzmann resistivity and Eliashberg equations (14 atoms, 162 k-points, 6-point q-mesh, 3,072-point fine k- and q-mesh): 56 min on 60 vCPUs (Intel Xeon).", "Together these used 56 vCPU-hours."]}}